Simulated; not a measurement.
{"formula": "C9H10F6O5", "space_group": "P2_1", "property": "electric field gradients and quadrupole couplings", "method": {"name": "r²SCAN+rVV10", "program": "dft", "known_error": "In our tests on 74 crystals, 83 quadrupole couplings of various elements lay typically 10% from the measured ones, and within 25% four times in five, though small ones can be far off."}, "notes": ["The gradients are for atoms at rest. Vzz is the tensor's principal value of largest size. A coupling is the size of eQVzz/h, for the isotope's tabulated quadrupole moment Q (Stone, IAEA, INDC(NDS)-0833, 2021). A site's number counts its element's sites in the structure's order.", "Our tests had no ²H. Where water or a CH₃, NH₃ or NH₄ group turns, a measured coupling is an average, and can be far smaller.", "The remaining notes are on the crystal's structure and ground state.", "In a crystal of molecules, the gap in r²SCAN+rVV10 was typically 35 to 45% narrower than by G₀W₀ in our tests."], "caution": "Some of these results are doubtful; see the notes after them.", "structure": {"cell": {"a": 9.43, "b": 6.397, "c": 9.962, "beta": 106.08}, "sites": [["C", "2a", 0.0129, 0, 0.1942], ["C", "2a", 0.0577, 0.2923, 0.7881], ["C", "2a", 0.0832, 0.6403, 0.9145], ["C", "2a", 0.1647, 0.8654, 0.5062], ["C", "2a", 0.1891, 0.031, 0.4047], ["C", "2a", 0.2616, 0.9459, 0.2941], ["C", "2a", 0.3702, 0.2806, 0.2176], ["C", "2a", 0.4034, 0.0659, 0.292], ["C", "2a", 0.4944, 0.9314, 0.2147], ["H", "2a", 0.0197, 0.6897, 0.2842], ["H", "2a", 0.0267, 0.7876, 0.9183], ["H", "2a", 0.0288, 0.7923, 0.6087], ["H", "2a", 0.0936, 0.2133, 0.8887], ["H", "2a", 0.1093, 0.5665, 1.0169], ["H", "2a", 0.1532, 0.3182, 0.7487], ["H", "2a", 0.1866, 0.6706, 0.8895], ["H", "2a", 0.2542, 0.1562, 0.4672], ["H", "2a", 0.2925, 0.7818, 0.3165], ["H", "2a", 0.4199, 0.6501, 0.5594], ["O", "2a", 0.0535, 0.1148, 0.3237], ["O", "2a", 0.0489, 0.9086, 0.5498], ["O", "2a", 0.1515, 0.9688, 0.1654], ["O", "2a", 0.2443, 0.7145, 0.5444], ["O", "2a", 0.4802, 0.0947, 0.4309], ["F", "2a", 0.2654, 0.3847, 0.2591], ["F", "2a", 0.3249, 0.2648, 0.0782], ["F", "2a", 0.4076, 0.8288, 0.1052], ["F", "2a", 0.4107, 0.5468, 0.8329], ["F", "2a", 0.4259, 0.29, 0.6971], ["F", "2a", 0.4911, 0.4002, 0.2505]], "relaxed_in": "r²SCAN+rVV10", "starting_structure": "a measured one from the Crystallography Open Database"}, "values": {"sites": {"C1": {"Vzz_1e21_V_per_m2": -4.33, "asymmetry": 0.94}, "C2": {"Vzz_1e21_V_per_m2": 0.72, "asymmetry": 0.43}, "C3": {"Vzz_1e21_V_per_m2": 0.88, "asymmetry": 0.21}, "C4": {"Vzz_1e21_V_per_m2": 3.88, "asymmetry": 0.75}, "C5": {"Vzz_1e21_V_per_m2": 3.68, "asymmetry": 0.47}, "C6": {"Vzz_1e21_V_per_m2": 3.15, "asymmetry": 0.62}, "C7": {"Vzz_1e21_V_per_m2": -4.0, "asymmetry": 0.05}, "C8": {"Vzz_1e21_V_per_m2": 2.02, "asymmetry": 0.6}, "C9": {"Vzz_1e21_V_per_m2": -3.91, "asymmetry": 0.02}, "H1": {"Vzz_1e21_V_per_m2": 2.79, "asymmetry": 0.05, "isotope": "2H", "quadrupole_coupling_size_MHz": 0.193, "highest_NQR_line_MHz": 0.147}, "H2": {"Vzz_1e21_V_per_m2": 2.86, "asymmetry": 0.02, "isotope": "2H", "quadrupole_coupling_size_MHz": 0.197, "highest_NQR_line_MHz": 0.149}, "H3": {"Vzz_1e21_V_per_m2": 2.81, "asymmetry": 0.09, "isotope": "2H", "quadrupole_coupling_size_MHz": 0.194, "highest_NQR_line_MHz": 0.15}, "H4": {"Vzz_1e21_V_per_m2": 2.79, "asymmetry": 0.03, "isotope": "2H", "quadrupole_coupling_size_MHz": 0.193, "highest_NQR_line_MHz": 0.146}, "H5": {"Vzz_1e21_V_per_m2": 2.85, "asymmetry": 0.03, "isotope": "2H", "quadrupole_coupling_size_MHz": 0.197, "highest_NQR_line_MHz": 0.149}, "H6": {"Vzz_1e21_V_per_m2": 2.8, "asymmetry": 0.03, "isotope": "2H", "quadrupole_coupling_size_MHz": 0.193, "highest_NQR_line_MHz": 0.147}, "H7": {"Vzz_1e21_V_per_m2": 2.81, "asymmetry": 0.03, "isotope": "2H", "quadrupole_coupling_size_MHz": 0.194, "highest_NQR_line_MHz": 0.147}, "H8": {"Vzz_1e21_V_per_m2": 2.59, "asymmetry": 0.04, "isotope": "2H", "quadrupole_coupling_size_MHz": 0.179, "highest_NQR_line_MHz": 0.136}, "H9": {"Vzz_1e21_V_per_m2": 2.53, "asymmetry": 0.03, "isotope": "2H", "quadrupole_coupling_size_MHz": 0.175, "highest_NQR_line_MHz": 0.132}, "H10": {"Vzz_1e21_V_per_m2": 3.17, "asymmetry": 0.18, "isotope": "2H", "quadrupole_coupling_size_MHz": 0.219, "highest_NQR_line_MHz": 0.174}, "O1": {"Vzz_1e21_V_per_m2": -19.9, "asymmetry": 0.75, "Vzz_axis": "at 90° to its shortest bond (to C)", "isotope": "17O", "quadrupole_coupling_size_MHz": 12.3, "highest_NQR_line_MHz": 3.39}, "O2": {"Vzz_1e21_V_per_m2": 12.8, "asymmetry": 0.25, "Vzz_axis": "at 43° to the line to its nearest atom, an H", "isotope": "17O", "quadrupole_coupling_size_MHz": 7.89, "highest_NQR_line_MHz": 2.34}, "O3": {"Vzz_1e21_V_per_m2": -19.5, "asymmetry": 0.92, "Vzz_axis": "at 89° to its shortest bond (to C)", "isotope": "17O", "quadrupole_coupling_size_MHz": 12.1, "highest_NQR_line_MHz": 3.23}, "O4": {"Vzz_1e21_V_per_m2": -14.1, "asymmetry": 0.18, "Vzz_axis": "at 88° to its shortest bond (to C)", "isotope": "17O", "quadrupole_coupling_size_MHz": 8.76, "highest_NQR_line_MHz": 2.61}, "O5": {"Vzz_1e21_V_per_m2": 17.5, "asymmetry": 0.9, "Vzz_axis": "at 51° to the line to its nearest atom, an H", "isotope": "17O", "quadrupole_coupling_size_MHz": 10.9, "highest_NQR_line_MHz": 2.92}, "F1": {"Vzz_1e21_V_per_m2": 27.2, "asymmetry": 0.02}, "F2": {"Vzz_1e21_V_per_m2": 27.5, "asymmetry": 0.04}, "F3": {"Vzz_1e21_V_per_m2": 27.5, "asymmetry": 0.04}, "F4": {"Vzz_1e21_V_per_m2": 27.5, "asymmetry": 0.02}, "F5": {"Vzz_1e21_V_per_m2": 27.5, "asymmetry": 0.04}, "F6": {"Vzz_1e21_V_per_m2": 27.5, "asymmetry": 0.01}}}, "ground_state": {"method": "r²SCAN+rVV10", "program": "dft", "energy_above_hull_meV_per_atom": 244, "magnetic_order": "none"}, "notes_on_the_results": {"notes": ["By Löwdin's projections, O1's p orbital along the axis of Vzz holds 1.90 electrons, and the two across it 1.42 each on average; O3's p orbital along the axis of Vzz holds 1.89 electrons, and the two across it 1.42 each on average; O5's p orbital along the axis of Vzz holds 1.30 electrons, and the two across it 1.80 each on average. These counts move charge from anions to cations, so they compare only between sites with like neighbours, and to about 0.03 electron. In our tests such counts followed large changes of a gradient, but not always those of about 10%.", "Where the asymmetry is near 1, Vzz's sign and axis say little.", "The remaining notes are on the crystal's structure and ground state.", "Its volume ends 6% smaller than in the measured structure from which it began. The calculation leaves out thermal and zero-point expansion."]}, "run_times": {"this_property": ["r²SCAN+rVV10 single point with electric field gradients (60 atoms, 60 k-points): 41 s on 16 vCPUs (Intel Xeon).", "r²SCAN+rVV10 single point (60 atoms, 60 k-points): 58 s on 16 vCPUs (Intel Xeon).", "Together these used 26 vCPU-minutes."]}}